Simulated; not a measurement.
{"formula": "Y2Cu3Si", "space_group": "Fmmm", "property": "relaxed structure and formation energy", "method": {"name": "r²SCAN", "program": "dft", "known_error": "On alloys and other crystals with few anions or none in our tests, it missed measured formation enthalpies by 0.05 eV per atom and volumes by 1.5% on average. Its competing phases and elements may have used any of our builds. Put on one zero, their energies agreed within 0.13 meV per atom in nine of ten, but about one magnetic run in fifty ended in another state."}, "notes": ["A learned potential took the relaxation's first steps, and DFT finished it. No distortion of lower symmetry was looked for, except any that an order of spins or orbitals brings, so the crystal may be unstable against one.", "The hull is built from a list of measured and predicted phases of these elements, in the same method. Most of those were relaxed by a learned potential and then loosely by DFT, which in a few left the potential's cell as it was.", "In our tests the cohesive energies of 22 transition metals missed by 0.4 eV per atom on average, and a compound carries its elements' errors in proportion.", "The states at the Fermi level are averaged over about 0.1 eV.", "A label such as Y1 counts that element's sites, in the structure's order.", "The formation energy is relative to hcp Y (ferromagnetic in r²SCAN, unlike the real metal; the moments lower that metal by about 40 meV per Y atom), fcc Cu and diamond Si."], "values": {"formation_energy_eV_per_atom": -0.448, "energy_above_hull_meV_per_atom": 42, "cohesive_energy_eV_per_atom": 4.55, "band_gap_eV": 0.0, "states_at_fermi_level_per_eV_per_atom": 0.65, "unenhanced_sommerfeld_coefficient_mJ_per_K2_per_mol_of_atoms": 1.53, "density_g_per_cm3": 5.96, "volume_Å3_per_atom": 18.42, "magnetic_order": "none", "dimensions_of_bonding": 3, "is_polar": false, "nearest_neighbours_Å": {"Cu–Si": 2.35, "Y–Cu": 3.0}, "neighbours": {"Y1": "8 Cu (4 at 3.00 and 4 at 3.01 Å), 4 Si at 3.04 Å and 2 Y at 3.66 Å", "Y2": "10 Cu (2 at 3.01, 4 at 3.02 and 4 at 3.06 Å), 2 Si at 3.05 Å and 1 Y at 3.50 Å", "Cu1": "1 Si at 2.38 Å, 2 Cu at 2.47 Å and 6 Y at 3.01 Å", "Cu2": "1 Si at 2.35 Å, 2 Cu at 2.44 and 2.47 Å and 6 Y (2 at 3.00, 2 at 3.02 and 2 at 3.06 Å)", "Si": "3 Cu (2 at 2.35 and 1 at 2.38 Å) and 6 Y (4 at 3.04 and 2 at 3.05 Å)"}, "lowest_mixture_of_other_formulas": [{"formula": "YCu2", "space_group": "Imma", "share_of_atoms": 0.5, "formation_energy_eV_per_atom": -0.244, "structure_is_from": "the Materials Project"}, {"formula": "YCuSi", "space_group": "P6_3/mmc", "share_of_atoms": 0.5, "formation_energy_eV_per_atom": -0.736, "structure_is_from": "the Materials Project"}], "energy_above_that_mixture_meV_per_atom": 42}, "structure": {"cell": {"a": 7.318, "b": 8.388, "c": 14.402}, "sites": [["Y", "8f", 0.25, 0.25, 0.25], ["Y", "8g", 0.2389, 0, 0], ["Cu", "8i", 0, 0, 0.1699], ["Cu", "16m", 0, 0.2444, 0.4154], ["Si", "8i", 0, 0, 0.3353]], "relaxed_in": "r²SCAN", "before_relaxation": {"source": "a calculated one from the Alexandria database", "space_group": "Fmmm", "cell": {"a": 7.295, "b": 8.433, "c": 14.588}, "sites": [["Y", "8f", 0.25, 0.25, 0.25], ["Y", "8g", 0.2401, 0, 0], ["Cu", "8i", 0, 0, 0.1702], ["Cu", "16m", 0, 0.2443, 0.4155], ["Si", "8i", 0, 0, 0.335]]}}, "notes_on_the_results": {"notes": ["Another structure of this formula, one from the Materials Project in space group Pmm2, lies 5 meV per atom above the crystal, which counts as a tie, and has nearly the same volume.", "No lower state came from starting with parallel or opposed spins."]}, "run_times": {"relaxation_and_ground_state": ["The learned potential PET-MAD, first guess at the structure, which DFT may not use (12 atoms): 17 s on 4 vCPUs (AMD EPYC).", "r²SCAN single point, 4 runs (12 atoms): from 12 s (189 k-points, light settings) to 28 s (384 k-points) on 4 vCPUs (AMD EPYC), summing to 72 s.", "r²SCAN single point, 8 runs (spin-polarised, light settings): from 8 s (12 atoms, 189 k-points) to 20 s (24 atoms, 96 k-points) on 16 vCPUs (AMD EPYC), summing to 1.7 min.", "r²SCAN relaxation, 2 runs (12 atoms): 13 s (189 k-points, 5 steps) and 16 s (384 k-points, 4 steps) on 16 vCPUs (AMD EPYC).", "r²SCAN single point with band energies (12 atoms, 192 k-points, bands at 193 k-points): 15 s on 16 vCPUs (AMD EPYC).", "Together these used 45 vCPU-minutes."]}}